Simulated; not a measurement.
{"formula": "Ag4BiF8", "space_group": "R-3m", "property": "magnetocrystalline anisotropy and orbital moments", "method": {"name": "r²SCAN with spin–orbit coupling, by second variation with a local stand-in for r²SCAN's exchange–correlation kernel in the spins' response", "program": "dft", "known_error": "On 20 ferromagnetic metals in our tests, given their measured structures and orders, it had the measured easy direction for 15 and the anisotropy constant within a factor of two for 10, but another order can reverse its sign."}, "notes": ["These values belong to the calculated collinear order, which may well not be the real one, and another order would have others.", "The finest k-mesh has 1,568 points, with 135 empty bands and a smearing of 0.1 eV.", "An element's sites are numbered as they come in the structure.", "The remaining notes are on the crystal's structure and ground state.", "Without a U, r²SCAN can turn an insulating oxide or halide with moments into a metal.", "r²SCAN can give a metal moments that are too large, or that the real one lacks, and can choose the wrong order."], "caution": "The crystal's structure or ground state is in some doubt; see the notes after the results.", "values": {"anisotropy_constant_MJ_per_m3": null}, "structure": {"cell": {"a": 6.82, "c": 17.739}, "sites": [["Ag", "3a", 0, 0, 0], ["Ag", "9e", 0.5, 0, 0], ["Bi", "3b", 0, 0, 0.5], ["F", "6c", 0, 0, 0.2802], ["F", "18h", 0.152, 0.848, 0.5803]], "relaxed_in": "r²SCAN", "starting_structure": "a calculated one from the Alexandria database"}, "ground_state": {"method": "r²SCAN", "program": "dft", "energy_above_hull_meV_per_atom": 138, "magnetic_order": "ferromagnetic", "kind_of_order_is_decided_in_this_method": false}, "notes_on_the_results": {"notes": ["None of the figures below is given as a value, since it is an oxide or a halide that comes out as a metal, which is often false and then spoils the anisotropy.", "Spin–orbit coupling is added to the collinear state by second variation. In r²SCAN the spin moments within atomic spheres are Ag2 0.21, F1 0.12 μB.", "The easy axis comes out as c. Spins at right angles to it, along a, cost 0.48 meV per magnetic atom more, so K = 0.96 MJ/m³, to within about 0.33 from the k-points and their smearing.", "Orbital moments within atomic spheres, in second variation, with the spins along c and then along a, and positive where parallel to the atom's spin: Ag2 0.071 and 0.052; F1 −0.021 and −0.008 μB.", "The remaining notes are on the crystal's structure and ground state.", "The magnetic order is undecided, since the lowest states are too close to rank with confidence.", "The ground state's Fermi level lies about 0.1 eV below a gap of about 1.9 eV, with 1 hole between them for every 13 atoms."]}, "run_times": {"this_property": ["r²SCAN single point with force-theorem magnetic anisotropy, 2 runs (13 atoms, 196 k-points, spin-polarised): 29 s and 98 s (1,568-point k-mesh for the non-self-consistent bands) on 16 vCPUs (AMD EPYC).", "pymatgen, Ewald sums of magnetic dipoles: 1 s on 4 vCPUs (AMD EPYC).", "Together these used 34 vCPU-minutes."]}}